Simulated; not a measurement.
{"property": "XPS core-level shifts at a defect", "host": "cubic BN", "formula": "BN", "space_group": "F-43m", "defect": "C on a site of B next to Mg on a site of B", "symbol": "C_B–Mg_B(0)", "charge": 0, "series": ["Core-level shifts of C in cubic BN", "Core-level shifts of Mg in cubic BN", "Core-level shifts of the host's atoms around a guest on a site of B next to Mg on a site of B in cubic BN"], "method": "Every value is calculated by DFT, and not measured, in the plane-wave PAW program VASP 6.6.1. The cell has 216 sites, on a lattice from r²SCAN in our DFT code, with one mean-value k-point, a cutoff of 410 eV and the PAW files B_GW, C, Mg_GW and N. The start is the lowest state of this charge in an earlier search of many sites, shapes and spins, in r²SCAN and HSE06. Its relaxation is in the meta-GGA r²SCAN, as a closed shell. That state's bonds, charges and core levels are used to choose at most three atoms, within 5.5 Å of the defect. On that structure, r²SCAN, the screened hybrid HSE06 and the GGA PBEsol give each one's binding energy as the difference of two total energies (ΔSCF), without and with a whole core hole. Its electron leaves the cell, the valence electrons relax, and the atoms and the other core electrons are held. The hole has no spin, and there is no spin–orbit coupling. Such an energy holds a constant of the PAW file, so only its shift is given, from a reference in the same supercell. Our own code aligns each cell with the perfect one by its far atoms' core levels, and takes out the potential of a charged defect's images, as Kumagai and Oba's point charges (Phys. Rev. B 89, 195205) in the crystal's calculated static permittivity. Bader charges are from critic2, with the smooth valence density summed in the whole density's basins, so they can differ from all-electron ones. The warm-ups start from neutral atoms' density, which in a charged cell draws a harmless warning from VASP's mixer (BRMIX).", "definitions": "A positive shift is to a higher binding energy. It's that between two peaks of one sample, with one Fermi level, in the limit of few defects. A defect that moves the Fermi level also moves all the peaks together, which isn't counted. A charged defect's own potential is counted, with no screening by free carriers or by a nearby defect of the other sign. The initial-state part is from the Kohn–Sham core level in the ground state, and the screening part is the rest, which is negative where the electrons screen the hole better than at the reference. The final state is the one that an SCF with a closed shell reached, and there are no satellites, widths or intensities. Few atoms lie beside a dilute defect, so a shift doesn't show that its peak could be seen. A small v is a vacancy.", "lab_check": "This method missed its lab check, whose mark was a mean miss of 25%. On 36 shifts of a host's atom with one or two known bonds changed, r²SCAN's mean miss was 0.63 eV, or 56% of the measured shifts' mean size (59% in HSE06 and 52% in PBEsol). Of the 34 that were measured at 0.3 eV or more, it gave 33 the right sign and 1 almost no shift, but it gave the smaller shift of Si–H in silicon the wrong sign. All are lines of O, C, Si, Ge or As, so no metal's line was checked, and none was measured at a lone defect in a bulk crystal. They are of the same bond at a surface, at an interface or in a film, where its strain, screening and charge differ. Our shift was too large in 13 of the 14 where our defect was charged (mostly O–H), and too small in 15 of the 22 where it was neutral. On 6 shifts between two forms of a guest, mostly in heavily doped or implanted samples, r²SCAN's mean miss was 2.55 eV (89%), with every sign right. Most of that miss is from two shifts in SiO₂ between forms of opposite charge, which it made about 2.5 times too large.", "known_error": "In our tests in r²SCAN, a cell about twice as large moved 35 shifts at 16 charged defects by a mean 0.02 eV (1.5% of their mean size) and at most 0.08, and 12 shifts at 6 neutral ones by a mean 0.04 eV (6%) and at most 0.15, at a deep defect in silicon. A cutoff of 600 eV with harder PAW files for the light elements moved 20 shifts by a mean 0.01 eV (0.7%). Like atoms' core levels in the perfect cells differ by up to 0.04 eV, and mostly by under 0.01, so a shift of under 0.1 eV means little. Searching 61 defects again, with three times the random moves, found a lower state at 7 of their 183 stable charges (4%).", "notes": ["In our test on one pair of gas molecules, the frozen core of this PAW file for Mg made the Mg 2p shift 13% larger than all-electron ΔSCF's in PySCF."], "lines": [{"line": "C 1s", "atom": "C1", "which": "the defect's own C", "neighbours_in_r²SCAN": "4 N at 1.43 to 1.53 Å", "Bader_charge_in_r²SCAN_e": 1.24, "against": "the line of C_N(-1) in the same crystal", "shift_eV": {"r²SCAN": 8.97, "HSE06": 9.14, "PBEsol": 8.66}, "agreement_between_methods": "The three methods agree on the sign. They span 0.48 eV, or 5% of their mean size.", "parts_in_r²SCAN_eV": {"initial_state": 9.18, "screening": -0.21}, "alignment_and_images_included_in_r²SCAN_eV": 0.57, "reference_sites_in_r²SCAN": [{"neighbours": "4 B at 1.55 Å", "Bader_charge_e": -2.47}]}, {"line": "Mg 2p", "atom": "Mg2", "which": "the defect's own Mg", "neighbours_in_r²SCAN": "4 N at 1.81 to 1.84 Å", "Bader_charge_in_r²SCAN_e": 1.55, "against": "the line of Mg_B(-1) in the same crystal", "shift_eV": {"r²SCAN": 0.78, "HSE06": 0.79, "PBEsol": 0.77}, "agreement_between_methods": "The three methods agree on the sign. They span 0.02 eV, or 3% of their mean size.", "parts_in_r²SCAN_eV": {"initial_state": 0.77, "screening": 0.01}, "alignment_and_images_included_in_r²SCAN_eV": 0.53, "reference_sites_in_r²SCAN": [{"neighbours": "4 N at 1.82 Å", "Bader_charge_e": 1.55}]}, {"line": "N 1s", "atom": "N3", "which": "the N whose bonds the defect changes most, or one of several such, which is on or near a site of its own, 1.4 Å from the nearest part of the defect", "neighbours_in_r²SCAN": "1 C at 1.43 Å, 2 B at 1.55 Å and 1 Mg at 1.84 Å", "Bader_charge_in_r²SCAN_e": -1.83, "against": "the line of N in the perfect crystal", "shift_eV": {"r²SCAN": -0.06, "HSE06": -0.09, "PBEsol": -0.09}, "agreement_between_methods": "The three methods agree that it's within 0.1 eV of zero. They span 0.03 eV.", "parts_in_r²SCAN_eV": {"initial_state": -0.23, "screening": 0.17}, "alignment_and_images_included_in_r²SCAN_eV": 0.05, "reference_sites_in_r²SCAN": [{"neighbours": "4 B at 1.56 Å", "Bader_charge_e": -2.19}]}], "structure_in_r²SCAN": {"shape": "One C lies on a 4-fold site of B, with 4 N at 1.43 to 1.53 Å. One Mg lies on a 4-fold site of B, with 4 N at 1.81 to 1.84 Å. Those two atoms are 2.63 Å apart.", "largest_force_eV_per_Å": 0.02, "triplet_above_the_closed_shell_at_this_structure_and_k_point_eV": 5.39, "nearest_and_most_shifted_atoms": {"columns": "atom, x, y and z (Å from the defect's middle), Bader charge (e), and initial-state shift (eV; B 1s, C 1s, Mg 2p and N 1s) from its own site in the perfect crystal, or for one of the defect's own atoms from its reference", "rows": ["C1 -0.929 0.017 -0.929 +1.24 +9.18", "Mg2 0.930 -0.016 0.929 +1.55 +0.77", "N3 -0.171 0.966 -0.171 -1.83 -0.23", "N4 -1.811 0.849 -1.811 -1.78 +1.25", "N5 -0.029 -0.887 -1.777 -1.76 +1.30", "N6 -1.778 -0.888 -0.028 -1.76 +1.29", "N7 1.970 1.032 1.971 -2.23 -1.79", "N8 1.959 -1.072 -0.137 -2.24 -1.67", "N9 -0.137 -1.072 1.960 -2.24 -1.67", "B10 -2.722 1.795 -0.886 +2.19 +0.35", "B11 -0.886 1.795 -2.722 +2.19 +0.35", "B12 -2.720 -0.041 -2.720 +2.20 +0.19", "B13 -0.943 1.797 0.881 +2.20 +0.17", "B14 0.880 1.797 -0.942 +2.20 +0.17", "B15 -2.706 -0.006 0.913 +2.19 +0.25", "B16 0.913 -0.006 -2.705 +2.19 +0.25"]}, "references": {"C_N(-1)": "One C lies on a 4-fold site of N, with 4 B at 1.55 Å.", "Mg_B(-1)": "One Mg lies on a 4-fold site of B, with 4 N at 1.82 Å."}, "primitive_cell_Å": ["1.8049 -1.8049 0.0000", "-1.8049 0.0000 -1.8049", "1.8049 1.8049 0.0000"], "supercell_matrix": [[-3, 0, 3], [-3, 0, -3], [-3, -6, -3]], "nearest_image_Å": 10.8}, "run_times": ["r²SCAN relaxation in VASP, with core levels and a triplet's single point, 3 runs (216 atoms): 318 to 569 s each on 16 vCPUs (AMD EPYC).", "r²SCAN relaxation of the perfect cell in VASP, with core levels (216 atoms): 154 s on 16 vCPUs (AMD EPYC).", "r²SCAN single point in VASP, and its Bader charges in critic2, 4 runs (216 atoms): 117 to 168 s each on 16 vCPUs (AMD EPYC, Intel Xeon).", "r²SCAN single points without a core hole and with each, in VASP, from a semilocal warm-up, 4 runs (216 atoms): 273 to 1,077 s each on 16 vCPUs (AMD EPYC, Intel Xeon).", "HSE06 single point without a core hole, in VASP, from a semilocal warm-up, 4 runs (216 atoms): 381 to 555 s each on 16 vCPUs (AMD EPYC, Intel Xeon).", "HSE06 single point with a core hole, in VASP, from a semilocal warm-up, 6 runs (216 atoms): 319 to 689 s each on 16 vCPUs (AMD EPYC, Intel Xeon).", "PBEsol single points without a core hole and with each, in VASP, from a semilocal warm-up, 4 runs (216 atoms): 101 to 267 s each on 16 vCPUs (AMD EPYC).", "PBEsol single point without a core hole, in VASP, from a semilocal warm-up (216 atoms): 150 s on 16 vCPUs (AMD EPYC)."]}